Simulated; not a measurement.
{"formula": "SrPdZn", "space_group": "Pnma", "property": "electric field gradients and quadrupole couplings", "method": {"name": "r²SCAN", "program": "our DFT code", "known_error": "In our tests on 74 crystals, 83 quadrupole couplings of various elements lay typically 10% from the measured ones, and within 25% four times in five, though small ones can be far off."}, "notes": ["The gradients are for atoms at rest. Vzz is the tensor's principal value of largest size. A coupling is the size of eQVzz/h, for the isotope's tabulated quadrupole moment Q (Stone, IAEA, INDC(NDS)-0833, 2021).", "The gradient at Pd is what is left of large parts that cancel. In our repeats of gradients over 0.3 × 10²¹ V/m² that passed our other checks, our DFT code's and VASP's sizes differed by over a quarter at 3 of 36 sites of Pd and 12 of 55 of Pt."], "caution": "Some of these results are doubtful; see the notes after them.", "structure": {"cell": {"a": 7.509, "b": 4.557, "c": 7.791}, "sites": [["Sr", "4c", 0.0087, 0.25, 0.1961], ["Pd", "4c", 0.3081, 0.25, 0.9074], ["Zn", "4c", 0.1722, 0.25, 0.5828]], "relaxed_in": "r²SCAN", "starting_structure": "a calculated one from the Materials Cloud three-dimensional crystals database, as copied in the data set Massive Atomic Diversity"}, "values": {"sites": {"Sr": {"Vzz_1e21_V_per_m2": 1.45, "asymmetry": 0.26, "isotope": "87Sr", "quadrupole_coupling_size_MHz": 10.7, "highest_NQR_line_MHz": 1.78}, "Pd": {"Vzz_1e21_V_per_m2": 5.14, "asymmetry": 0.72, "isotope": "105Pd", "quadrupole_coupling_size_MHz": 82.1, "highest_NQR_line_MHz": 22.7}, "Zn": {"Vzz_1e21_V_per_m2": 2.86, "asymmetry": 0.33, "Vzz_axis": "at 74° to its shortest bond (to Pd)", "isotope": "67Zn", "quadrupole_coupling_size_MHz": 8.45, "highest_NQR_line_MHz": 2.48}}}, "ground_state": {"method": "r²SCAN", "program": "our DFT code", "energy_above_hull_meV_per_atom": 0, "magnetic_order": "none"}, "notes_on_the_results": {"notes": ["At Sr and Pd, a coarser mesh of k-points may change the gradient by up to a quarter, or by 0.04 × 10²¹ V/m² where it is small."]}, "run_times": {"this_property": ["Our DFT code, r²SCAN single point with electric field gradients, 2 runs (12 atoms): 9 s (350 k-points) and 17 s (672 k-points) on 16 vCPUs (AMD EPYC)."]}}